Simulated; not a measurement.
{"material": "amorphous Nb₀.₉Dy₀.₁O₁.₇₅N₀.₄₄ on 4H-SiC", "family": "amorphous insulators on GaN and silicon carbide", "design": {"channel": "4H-SiC", "host": "Nb", "guest": "Dy", "share": 0.1, "nitrogen": 0.2}, "what": "one cell of amorphous Nb₀.₉Dy₀.₁O₁.₇₅N₀.₄₄", "formula": "Dy3Nb29N14O56", "method": "Quenched from the melt with the learned potential PET-MAD, which also gave the vibrations, and relaxed with its cell in r²SCAN (our DFT code). The gap with vibrations is from one snapshot, so its difference from the gap at rest is noisy. A gap is at Γ. It passes over one filled level for every 20 anions, and up to as many empty ones that are spread over fewer than ten atoms. The optical permittivity is from r²SCAN in VASP.", "check_against_measurements": {"summary": "Barriers for holes were compared with 18 photoemission values from three groups, mostly of simple oxides on GaN. A change of insulator within one group's values was 0.63 eV off, against 1.03 eV for predicting no change, but among the metal oxides alone it was hardly better than predicting no change. Barriers for electrons failed the same check (1.6 eV off, no better than no change), and oxynitrides, the interface's own dipole and the other properties are unchecked.", "properties": {"barrier for holes": {"bar": "missed, with an error in a change of 0.63 eV, where 0.5 was allowed and predicting no change gives 1.03", "least_change_taken_as_resolved": "0.65 eV"}}, "failed": {"barrier for electrons": "an error in a change of 1.63 eV, against a bar of 0.50 and 1.60 for predicting no change"}}, "known_limit": "Against 12 measured cases on GaN and SiC, ten of this method's conduction edges were within about 0.8 eV, as often high as low. MgO's was about 3 eV too low, and that of an oxide of Al and Ti 1.5 eV too high. So a change in the barrier for electrons between insulators was no better than predicting none. Where our DFT code holds a lanthanide's 4f shell in the core, it uses pslibrary's PAW files with an added f projector. That projector was set by agreement with VASP, so a repeat in VASP isn't wholly independent.", "caveats": ["The learned potential treated Dy as Y. DFT has Dy with its 4f shell in the core, so the edges leave out any 4f levels.", "By our own rule, a cell is partly crystallised if its cations' strongest Bragg peak is over half a perfect crystal's. Glassy ones have 0.15 to 0.4 of it, and some lie between.", "The hybrid's gaps of these glasses can miss those of real films by about 2 eV either way. Silica's is 9.9 eV against a measured 8.9 (Afanas'ev and Stesmans, 2000), and MgO's barriers on GaN are 2.3 eV for holes and 0.1 for electrons, against a measured 1.2 and 2.8 (Supardan and colleagues, 2019)."], "quench_ps": 14.1, "partly_crystallised": false, "gap_ev": {"r2scan": 2.794, "hse06": 3.588, "dielectric_dependent_pbe0": 3.94, "dielectric_dependent_pbe0_with_vibrations": 3.655}, "cations": {"Dy": {"anions_around": 7.667, "median_bond_angstrom": 2.353}, "Nb": {"anions_around": 5.69, "median_bond_angstrom": 2.007}}, "largest_force_left_ev_angstrom": 0.495, "structure_from_learned_potential": {"lattice_angstrom": [[11.733, 0.0, 0.0], [0.0, 11.733, 0.0], [0.0, 0.0, 11.733]], "sites_fractional": [["O", 0.269, 0.0011, 0.8591], ["Nb", 0.4012, 0.582, 0.2911], ["Nb", 0.296, 0.6646, 0.0063], ["Nb", 0.5014, 0.2739, 0.873], ["O", 0.706, 0.3067, 0.8906], ["O", 0.2182, 0.07, 0.4141], ["O", 0.6082, 0.0334, 0.1974], ["Nb", 0.8055, 0.2045, 0.353], ["Nb", 0.5491, 0.0076, 0.7222], ["O", 0.6983, 0.4315, 0.1139], ["O", 0.8102, 0.8927, 0.5095], ["N", 0.3821, 0.7303, 0.313], ["Nb", 0.0293, 0.2238, 0.1373], ["Nb", 0.1871, 0.2894, 0.8917], ["O", 0.1807, 0.433, 0.5938], ["O", 0.9368, 0.0104, 0.7944], ["O", 0.7045, 0.9666, 0.7076], ["O", 0.7636, 0.0025, 0.9513], ["Nb", 0.2021, 0.5557, 0.7049], ["O", 0.4057, 0.9404, 0.1383], ["Nb", 0.553, 0.7355, 0.9012], ["Dy", 0.5366, 0.2133, 0.1764], ["O", 0.0792, 0.8998, 0.938], ["O", 0.2254, 0.9995, 0.0759], ["N", 0.4522, 0.7134, 0.544], ["O", 0.8057, 0.0501, 0.3209], ["O", 0.1031, 0.1652, 0.8378], ["O", 0.0532, 0.5882, 0.3763], ["O", 0.8065, 0.655, 0.1175], ["Nb", 0.5303, 0.4987, 0.0893], ["N", 0.96, 0.4347, 0.4863], ["O", 0.1383, 0.133, 0.2246], ["Nb", 0.7324, 0.692, 0.2362], ["N", 0.4694, 0.9688, 0.5962], ["O", 0.4047, 0.9687, 0.3415], ["N", 0.5689, 0.5902, 0.9683], ["N", 0.395, 0.7844, 0.971], ["Nb", 0.4981, 0.5853, 0.6192], ["O", 0.1884, 0.6598, 0.5956], ["O", 0.5349, 0.6793, 0.7545], ["N", 0.0653, 0.2209, 0.5498], ["O", 0.6644, 0.2878, 0.3262], ["Nb", 0.7758, 0.3226, 0.036], ["O", 0.3656, 0.1625, 0.2162], ["O", 0.2643, 0.865, 0.4898], ["O", 0.4989, 0.9251, 0.8504], ["Nb", 0.0974, 0.003, 0.8201], ["O", 0.9658, 0.8973, 0.1606], ["O", 0.2564, 0.608, 0.8627], ["Dy", 0.1934, 0.7205, 0.3924], ["O", 0.856, 0.6399, 0.584], ["N", 0.7628, 0.5369, 0.3492], ["Nb", 0.5395, 0.8969, 0.2361], ["N", 0.5788, 0.5843, 0.2347], ["O", 0.5403, 0.4006, 0.7939], ["O", 0.1451, 0.412, 0.8161], ["O", 0.1819, 0.8791, 0.2558], ["N", 0.7858, 0.5526, 0.826], ["O", 0.3666, 0.5224, 0.676], ["Nb", 0.7144, 0.4305, 0.76], ["N", 0.9517, 0.2461, 0.2862], ["O", 0.5993, 0.7865, 0.1402], ["O", 0.76, 0.8605, 0.2567], ["O", 0.0423, 0.8259, 0.4553], ["O", 0.4591, 0.1109, 0.9814], ["Nb", 0.6163, 0.4532, 0.3402], ["Nb", 0.3794, 0.9742, 0.9712], ["Nb", 0.1315, 0.4487, 0.4432], ["Nb", 0.1098, 0.8788, 0.1084], ["N", 0.3707, 0.5596, 0.1189], ["O", 0.6965, 0.7997, 0.8884], ["Nb", 0.2883, 0.0324, 0.2419], ["O", 0.8996, 0.7885, 0.7958], ["O", 0.9567, 0.1094, 0.0705], ["Nb", 0.0812, 0.1721, 0.3929], ["O", 0.8498, 0.3541, 0.7142], ["Nb", 0.893, 0.6415, 0.7422], ["O", 0.5752, 0.85, 0.3881], ["O", 0.9312, 0.3415, 0.051], ["Nb", 0.4369, 0.8607, 0.479], ["O", 0.2645, 0.5388, 0.38], ["O", 0.8773, 0.7245, 0.3464], ["Nb", 0.8821, 0.8974, 0.3838], ["N", 0.9991, 0.0312, 0.4198], ["O", 0.4949, 0.3896, 0.2426], ["O", 0.3428, 0.2764, 0.8535], ["O", 0.1218, 0.9613, 0.6658], ["O", 0.0368, 0.5872, 0.7524], ["O", 0.7343, 0.1961, 0.119], ["Nb", 0.8919, 0.584, 0.4355], ["O", 0.1626, 0.726, 0.0771], ["O", 0.1554, 0.2967, 0.0464], ["O", 0.5121, 0.3343, 0.0255], ["Nb", 0.1256, 0.9549, 0.5044], ["Nb", 0.9304, 0.3034, 0.5794], ["Dy", 0.7982, 0.0036, 0.1318], ["N", 0.8153, 0.218, 0.5087], ["O", 0.5437, 0.1643, 0.7578], ["O", 0.1612, 0.3285, 0.3521], ["O", 0.6497, 0.4995, 0.6288], ["O", 0.5088, 0.5086, 0.4453], ["Nb", 0.802, 0.9226, 0.8267]]}, "structure_after_r2scan": {"lattice_angstrom": [[11.772, -0.03, -0.083], [-0.03, 12.043, -0.247], [-0.083, -0.247, 10.686]], "sites_fractional": [["O", 0.2391, 0.0956, 0.8676], ["Nb", 0.4, 0.5637, 0.3065], ["Nb", 0.2982, 0.6557, 0.0763], ["Nb", 0.499, 0.2747, 0.8258], ["O", 0.6919, 0.2888, 0.8268], ["O", 0.232, 0.0771, 0.4314], ["O", 0.6406, 0.0587, 0.2164], ["Nb", 0.8399, 0.2122, 0.4199], ["Nb", 0.5489, 0.9767, 0.7195], ["O", 0.7209, 0.4435, 0.0879], ["O", 0.8267, 0.8895, 0.5627], ["N", 0.3406, 0.7001, 0.2603], ["Nb", 0.0301, 0.2347, 0.1216], ["Nb", 0.1856, 0.2594, 0.8474], ["O", 0.1058, 0.5224, 0.5929], ["O", 0.9282, 0.973, 0.7852], ["O", 0.7044, 0.0198, 0.7257], ["O", 0.7695, 0.9734, 0.984], ["Nb", 0.1826, 0.56, 0.7627], ["O", 0.4448, 0.0012, 0.1176], ["Nb", 0.5247, 0.7391, 0.9214], ["Dy", 0.5397, 0.1993, 0.1449], ["O", 0.1082, 0.9127, 0.938], ["O", 0.2419, 0.0039, 0.0932], ["N", 0.4246, 0.6626, 0.5086], ["O", 0.8017, 0.0615, 0.3908], ["O", 0.0578, 0.1709, 0.7882], ["O", 0.0514, 0.599, 0.3624], ["O", 0.7636, 0.6752, 0.1291], ["Nb", 0.5522, 0.4939, 0.0977], ["N", 0.9498, 0.4285, 0.4506], ["O", 0.1511, 0.1619, 0.2284], ["Nb", 0.7168, 0.6957, 0.2775], ["N", 0.5131, 0.9035, 0.572], ["O", 0.4301, 0.9477, 0.3292], ["N", 0.5734, 0.6071, 0.9868], ["N", 0.376, 0.759, 0.9851], ["Nb", 0.4713, 0.5484, 0.6287], ["O", 0.2018, 0.6955, 0.7045], ["O", 0.5093, 0.6538, 0.7544], ["N", 0.1391, 0.3093, 0.4696], ["O", 0.7161, 0.3161, 0.4503], ["Nb", 0.7701, 0.3277, 0.9919], ["O", 0.382, 0.1761, 0.2571], ["O", 0.2824, 0.8392, 0.4865], ["O", 0.4218, 0.9379, 0.8346], ["Nb", 0.0779, 0.014, 0.8122], ["O", 0.9692, 0.9084, 0.174], ["O", 0.2371, 0.5642, 0.9334], ["Dy", 0.1963, 0.6692, 0.4948], ["O", 0.8747, 0.6265, 0.6204], ["N", 0.767, 0.5471, 0.3658], ["Nb", 0.572, 0.9192, 0.2167], ["N", 0.575, 0.5727, 0.2665], ["O", 0.5318, 0.3948, 0.7231], ["O", 0.1208, 0.3781, 0.7547], ["O", 0.1851, 0.9146, 0.2819], ["N", 0.7664, 0.5123, 0.8377], ["O", 0.3289, 0.5071, 0.685], ["Nb", 0.717, 0.4145, 0.7117], ["N", 0.9365, 0.2097, 0.2733], ["O", 0.587, 0.8364, 0.0706], ["O", 0.7476, 0.8796, 0.2725], ["O", 0.0526, 0.8038, 0.4782], ["O", 0.4485, 0.1524, 0.9614], ["Nb", 0.6312, 0.4447, 0.3888], ["Nb", 0.3597, 0.0257, 0.9606], ["Nb", 0.1098, 0.4417, 0.3633], ["Nb", 0.113, 0.8837, 0.1204], ["N", 0.3856, 0.5081, 0.1359], ["O", 0.6197, 0.8515, 0.8166], ["Nb", 0.3119, 0.0439, 0.2611], ["O", 0.8369, 0.7652, 0.8509], ["O", 0.9847, 0.1062, 0.0397], ["Nb", 0.089, 0.1632, 0.395], ["O", 0.866, 0.3688, 0.6713], ["Nb", 0.8767, 0.6229, 0.7953], ["O", 0.571, 0.7901, 0.3304], ["O", 0.9264, 0.3242, 0.0149], ["Nb", 0.4396, 0.8087, 0.4489], ["O", 0.2558, 0.5112, 0.3877], ["O", 0.8638, 0.7353, 0.373], ["Nb", 0.8773, 0.9012, 0.4145], ["N", 0.014, 0.012, 0.4209], ["O", 0.5793, 0.3543, 0.2496], ["O", 0.341, 0.2944, 0.8115], ["O", 0.1424, 0.9662, 0.6628], ["O", 0.0213, 0.5842, 0.8336], ["O", 0.7311, 0.2063, 0.0801], ["Nb", 0.9051, 0.5876, 0.4474], ["O", 0.1513, 0.7338, 0.1045], ["O", 0.163, 0.2829, 0.0109], ["O", 0.534, 0.341, 0.994], ["Nb", 0.1417, 0.9302, 0.482], ["Nb", 0.0182, 0.3595, 0.5949], ["Dy", 0.8311, 0.0443, 0.1637], ["N", 0.9606, 0.2055, 0.5326], ["O", 0.5119, 0.1391, 0.7296], ["O", 0.0841, 0.3904, 0.2067], ["O", 0.6497, 0.5083, 0.5871], ["O", 0.4795, 0.4599, 0.4538], ["Nb", 0.7811, 0.917, 0.8296]]}, "run_times": ["r²SCAN and HSE06 on the channel's crystal in our DFT code (8 atoms): 8 s on 16 vCPUs (Intel Xeon).", "melt, quench and vibrations of the glass with PET-MAD, 6 runs (102 atoms): 1,479 to 1,631 s each on 4 vCPUs (AMD EPYC).", "r²SCAN relaxation of the glass in our DFT code, 6 runs (102 atoms): 227 to 1,073 s each on 16 vCPUs (AMD EPYC, Intel Xeon).", "levels of the glass in our DFT code, once with HSE06 and twice with dielectric-dependent PBE0, 6 runs (102 atoms): 293 to 530 s each on 16 vCPUs (AMD EPYC, Intel Xeon).", "melt and quench of the insulator on the channel with PET-MAD, 10 runs (274 atoms): 668 to 3,452 s each on 16 vCPUs (AMD EPYC, Intel Xeon).", "r²SCAN relaxation of the stack in our DFT code, 10 runs (370 atoms): 207 to 444 s each on 16 vCPUs (AMD EPYC, Intel Xeon)."]}